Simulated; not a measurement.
{"formula": "Pt2Sb", "space_group": "C2/m", "property": "optical response and colour of a metal", "method": {"name": "r²SCAN", "program": "dft", "known_error": "In our tests on 21 metals, its reflectance near 633 nm missed the measured one by 4 percentage points in the median, but by 19 to 28 in copper, TiN and AuAl₂, and in an earlier test by 38 in VN."}, "notes": ["The spectrum is that of independent particles, without local fields or spin–orbit coupling. The free electrons' damping isn't calculated, but taken as 0.1 eV. The transitions between bands are smeared by 0.1 eV, and their lifetimes, which would smooth peaks and dips, are left out.", "A reflectance is a flat surface's at normal incidence, and the colour is that of its mirror reflection in daylight. They and ε are means over polarisations. The film is free-standing and has that mean ε, and the sunlight is AM1.5G. The sphere is far smaller than the wavelength, and a value for a range is a mean over photon energy.", "The lowest plasmon is taken as the first energy at which ε₁ rises through zero with an ε₂ under 2, or under 5 if that zero is sharp."], "values": {"unscreened_plasma_energy_of_free_electrons_eV": 5.52, "least_unscreened_plasma_energy_over_polarisations_eV": 3.94, "polarisation_of_plasmon_and_onset": "in the direction in which the crystal conducts best", "lowest_plasmon_eV": null, "interband_onset_eV": null, "reflectance_percent": {"450 nm": 57, "550 nm": 60, "633 nm": 62, "650 nm": 63}, "permittivity_at_633_nm": {"ε1": -7.3, "ε2": 22}, "interband_ε2": {"0.5 eV": 94, "0.75 eV": 60, "1 eV": 39, "1.25 eV": 31, "1.5 eV": 26, "2 eV": 21, "3 eV": 13, "5 eV": 9.0}, "plasmonic_quality_−ε1/ε2_at_633_nm": 0.34, "colour_CIELAB": {"L*": 82, "a*": 0, "b*": 4, "C*": 4}, "sunlight_absorbed_by_an_opaque_piece_percent": 34, "daylight_through_a_10_nm_film_percent": 22, "width_of_hyperbolic_range_eV": 0.0, "absorption_of_a_small_sphere_in_water_um2_per_um3": {"400 to 700 nm": 15, "700 to 1350 nm": 4.0}, "mean_interband_ε2_from_800_to_2500_nm": 46}, "structure": {"cell": {"a": 11.214, "b": 3.769, "c": 5.534, "beta": 109.11}, "sites": [["Pt", "4i", 0.0352, 0, 0.2681], ["Pt", "4i", 0.368, 0, 0.3217], ["Sb", "4i", 0.3177, 0, 0.8214]], "relaxed_in": "r²SCAN", "starting_structure": "a calculated one from the Alexandria database"}, "ground_state": {"method": "r²SCAN", "program": "dft", "energy_above_hull_meV_per_atom": 64, "magnetic_order": "none"}, "notes_on_the_results": {"notes": ["The free electrons' plasma energy is 5.52 eV (6.2 at 9° from a, 6.1 along b and 3.9 nearly perpendicular to the ab plane). The plasmon is given for light polarised in the direction in which the crystal conducts best. That polarisation's ε₁ first rises through zero at 11.99 eV, but with an ε₂ of 2.3 that is too damped to count as a plasmon. With such a loss a zero counts only if its width is under a fifth of its energy, and this one's width is more than that energy. That polarisation has no plasmon up to 24 eV.", "For light polarised in the direction in which the crystal conducts best, the ε₂ of the transitions between bands is already over 1 at 0.3 eV, the lowest energy that is looked at, so no onset is given.", "At 633 nm, by axis, ε is −15 + 23i at 4° from a, −11 + 21i along b and 3.9 + 20i nearly perpendicular to the ab plane. Depending on the polarisation, the reflectance runs from 51 to 70%, a contrast of 19 points.", "The absorption of a small sphere of it in water has no strong, clear peak between 0.5 and 5 eV, but rises to 57 μm² per μm³ by 5 eV. The sphere's plasmon needs ε₁ near −3.5 and a small ε₂.", "From 1.04 eV to 3.81 eV, ε₁ is negative for one polarisation and positive for another. But to count as hyperbolic it has to be larger in size than ε₂ in both, and no such range is 0.05 eV wide. Within that stretch it comes nearest at 2.24 eV, where ε is −12 + 18i at 5° from a and 4.8 + 20i nearly perpendicular to the ab plane.", "The remaining notes are on the crystal's structure and ground state.", "Another structure of this formula, one built by analogy with a form of PtSnSb, in space group Aea2, lies 59 meV per atom below the crystal."]}, "run_times": {"this_property": ["r²SCAN single point with independent-particle optics (6 atoms, 576 k-points, 105 bands, k·p interpolation between the k-points): 2.2 min on 4 vCPUs (Intel Xeon)."]}}